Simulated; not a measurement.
{"formula": "TiCoIrPt", "space_group": "Pmmm", "property": "Mössbauer parameters", "of": {"nucleus": "193Ir"}, "method": {"name": "r²SCAN", "program": "dft", "known_error": "These runs use the DFT code's usual PAW data, as the ground state did."}, "notes": ["The hyperfine field rests on the calculated magnetic order, leaves out its orbital and dipolar parts, which can be as large, and isn't given as a value. It has hardly been tested at this nucleus, and may be several times off.", "Spin–orbit coupling is left out, which can move the gradients at and beside Ir and Pt. In our tests it moved some heavy elements' by next to nothing, and Bi's in Bi₂Se₃ by over half.", "The gradients are those of the magnetic state, whose order, uneven filling of the orbitals or slight distortion can give a site a gradient or an asymmetry that the structure's symmetry forbids.", "The remaining notes are on the crystal's structure and ground state.", "r²SCAN can give a metal moments that are too large, or that the real one lacks, and can choose the wrong order."], "values": {"sites": {"Ir": {"isomer_shift_mm_per_s": 0.76, "quadrupole_splitting_mm_per_s": 2.2, "Vzz_1e21_V_per_m2": 13.9, "asymmetry": 0.38, "Vzz_axis": "along a", "contact_hyperfine_field_T": null}}}, "structure": {"cell": {"a": 3.671, "b": 3.872, "c": 3.886}, "sites": [["Ti", "1a", 0, 0, 0], ["Co", "1g", 0, 0.5, 0.5], ["Ir", "1f", 0.5, 0.5, 0], ["Pt", "1d", 0.5, 0, 0.5]], "relaxed_in": "r²SCAN", "starting_structure": "a calculated one from the Alexandria database"}, "ground_state": {"method": "r²SCAN", "program": "dft", "energy_above_hull_meV_per_atom": 0, "magnetic_order": "antiferromagnetic"}, "notes_on_the_results": {"notes": ["The parameters are for atoms at rest. Velocities are for the γ ray of 73 keV. The splitting has the sign of eQVzz, for the ground level's tabulated quadrupole moment Q of +751 mb (Stone, IAEA, INDC(NDS)-0833, 2021).", "At Ir the calculation gives a contact hyperfine field of zero.", "By Löwdin's projections in the DFT code, Ir's d orbitals hold 8.05 electrons, and dxy + dx²−y² − (dxz + dyz)/2 − dz² is −0.02, with z along the axis of Vzz. These counts move charge from anions to cations, so they compare only between sites with like neighbours, and to about 0.03 electron. A positive imbalance makes Vzz more positive, but uneven p orbitals, which aren't counted, often outweigh it.", "The isomer shift is against Ir metal, from the density at the nucleus by a straight line that is fitted to the measured shifts of 7 sites. So few sites make the known error itself unsure, and five of them are complex ions, which we calculated in salts of our own choice."]}, "run_times": {"this_property": ["r²SCAN single point with electric field gradients (8 atoms, 3,564 k-points, spin-polarised): 2.5 min on 16 vCPUs (Intel Xeon).", "r²SCAN single point with electric field gradients on a coarser k-mesh as a check (8 atoms, 1,728 k-points, spin-polarised): 79 s on 16 vCPUs (Intel Xeon).", "r²SCAN single point (8 atoms, 800 k-points, spin-polarised): 39 s on 16 vCPUs (AMD EPYC).", "Together these used 72 vCPU-minutes."]}}